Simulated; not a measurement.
{"formula": "AgMgNiCl6", "space_group": "C2/c", "property": "orbital make-up of the electronic states", "method": {"name": "r²SCAN+U (U = 2.4 eV on Ni), with Löwdin's projections of the states", "program": "our DFT code", "known_error": "In our tests on eleven compounds of Cr to Ni, VASP's U, which acts on other orbitals than our DFT code's, gave the d states 1 to 9 points more of the valence edge, in one made the lowest empty state another band's, and moved the d states' centre up by up to 0.4 eV and the anion's p down by up to 0.6 in the five where those were compared, while another choice of orbitals often changes a share by 10 to 60% of itself."}, "notes": ["Our DFT code projects the states on free atoms' orbitals, made orthogonal by Löwdin's method, and our own script averages over energy, so counts and shares are approximate.", "A shell's centre is the mean energy of the middle 80% of its filled states, over all its element's atoms, and its marks are the means around their 10% and 90% points. Its count includes its share of the bonds, so a formally empty shell has one too.", "Energies are from the Fermi level, and states are counted down to −12 eV, or −17 for Cl 3p. A shell may have gaps between its marks, so its centre is a mean and needn't be a level. Weight in a distant band can pull a mark far out, and the centre too.", "The U lowers the filled states of the shell that it acts on and raises the empty ones, so these figures depend on its size.", "Densities of states are of both spins, and are converged to about 5%, except beside narrow peaks and in dips. Those at the Fermi level are averaged over about 0.1 eV, so beside a steep edge they take in its tail.", "The rest of the states lies in shells that aren't named, such as most elements' outer s, or in no orbital, as between the atoms. Most metals' empty p shells aren't projected on, so their neighbours' counts and shares take in part of that weight.", "The remaining notes are on the crystal's structure and ground state.", "r²SCAN+U can choose the wrong magnetic order, or give one to a crystal that really has none."], "caution": "The crystal's structure or ground state is in some doubt; see the notes after the results.", "structure": {"cell": {"a": 6.14, "b": 10.954, "c": 11.529, "beta": 92.05}, "sites": [["Ag", "4a", 0, 0, 0], ["Mg", "4e", 0, 0.3145, 0.25], ["Ni", "4e", 0, 0.6509, 0.25], ["Cl", "8f", 0.1577, 0.4912, 0.3692], ["Cl", "8f", 0.1774, 0.198, 0.8638], ["Cl", "8f", 0.1883, 0.1539, 0.3739]], "relaxed_in": "r²SCAN+U (U = 2.4 eV on Ni)", "starting_structure": "a calculated one from the Alexandria database"}, "values": {"filled_shells": {"Ag 4d": {"electrons_per_atom": 9.6, "centre_eV": -2.89, "lower_mark_eV": -4.4, "upper_mark_eV": -1.1}, "Ni 3d": {"electrons_per_atom": 8.3, "centre_eV": -3.34, "lower_mark_eV": -5.2, "upper_mark_eV": -1.5}, "Cl 3p": {"electrons_per_atom": 5.6, "centre_eV": -2.14, "lower_mark_eV": -4.3, "upper_mark_eV": -0.6}}, "states_at_the_fermi_level_per_eV_per_atom": 0.08, "mean_states_per_eV_per_atom_in_ranges_from_the_fermi_level": {"−1.5 to 0 eV": 1.09, "−0.3 to 0 eV": 0.54, "0 to 0.3 eV": 0.13, "0 to 1.5 eV": 0.074}, "shares_at_the_fermi_level_percent": {"Cl 3p": 71, "Ag 4d": 21, "Ni 3d": 6, "the rest": 2}, "states_at_the_fermi_level_per_eV_per_atom_of_its_element": {"Ag 4d": 0.15, "Ni 3d": 0.04, "Cl 3p": 0.085}}, "ground_state": {"method": "r²SCAN+U", "program": "our DFT code", "energy_above_hull_meV_per_atom": 59, "magnetic_order": "ferrimagnetic"}, "notes_on_the_results": {"notes": ["Within 1.5 eV of the Fermi level the density of states, per eV and atom and averaged over about 0.1 eV, is highest (1.49) at −0.85 eV. Within 1.5 eV of the Fermi level it is lowest (0.000) at the upper end of that range.", "The remaining notes are on the crystal's structure and ground state.", "The crystal's relaxation began in space group P-31c with 18 atoms in the primitive cell, and didn't keep that symmetry.", "The electrons with a U may settle in several states, and this is the lowest that a search found in this cell.", "The crystal comes out as a metal with its U, which suits insulators: a U favours moments, and an order of charges or orbitals that would open a gap can be missed."]}, "run_times": {"this_property": ["Our DFT code, r²SCAN+U single point with density of states (36 atoms, 72 k-points, 396-point k-mesh for the density of states, spin-polarised): 13 min on 16 vCPUs (Intel Xeon)."]}}